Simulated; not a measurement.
{"property": "hyperfine couplings of a paramagnetic defect, as ESR and ENDOR would see them", "host": "α-quartz SiO₂", "formula": "SiO2", "defect": "Mg on a site of Si next to N on a site of O", "symbol": "Mg_Si–N_O", "charge": -1, "spin_S": "1", "method": "Every coupling is calculated by DFT, and not measured, in the plane-wave PAW program VASP 6.6.1 (a patched build), with the tensors as in Szász, Hornos, Marsman and Gali (Phys. Rev. B 88, 075202). Each is under its method's name: the screened hybrid HSE06; DD-PBE0, an unscreened hybrid with a share of 1/ε∞ = 0.417 of exact exchange (with ε∞ from r²SCAN in our DFT code); the meta-GGA r²SCAN; or the GGA PBEsol. With less exact exchange a trapped carrier tends to spread further. The cell has 144 sites, on r²SCAN's lattice from our DFT code, with the Γ point alone, a cutoff of 405 eV and the PAW files Mg_pv, N, O and Si_GW. The starting structure and the spin came from an earlier search over sites, shapes and spins, in r²SCAN and HSE06 in our DFT code. HSE06 relaxed it at that spin, aiming at forces under 0.05 eV/Å. Each method was then made self-consistent at that one structure and spin, from HSE06's orbitals. The contact term includes VASP's perturbative term for the core's polarisation at N and O, which VASP finds with a GGA's potential in every method. It leaves out the frozen core's polarisation at Mg and Si. The calculation is scalar-relativistic, with no spin–orbit coupling, and so has no g shift and no orbital term. It has no vibrations either. Nuclear spins, moments and abundances are from EasySpin's table, after Stone (IAEA INDC(NDS)-0658 and 0650).", "lab_check": "For nuclei other than transition-metal guests' own, the method passed its check against 73 measured couplings of 45 centres: HSE06's median error in a coupling's size was 7%, with 65 within 30%. DD-PBE0's was 7%, r²SCAN's 10% and PBEsol's 19%. HSE06's median error in 16 measured quadrupole couplings' sizes was 8%, and 58 of 71 centres had the point group of their source's model. Signs weren't checked, and many of the measured values were read from abstracts or from others' tables. Another 8 measured centres have no finished calculation.", "known_error": "In tests in HSE06 on a few centres, the largest coupling of the atom with the most spin changed by up to 7% in a cell twice as large (5 centres, in SiC, AlN, Si₃N₄ and HfO₂), by up to 3% with a higher cutoff and finer grids (9 centres), and by under 1% when relaxed further (10). In the first two of those tests, weaker couplings changed by up to 11% and 6%. All of those were at the Γ point. For five more centres in smaller cells of InGaZnO₄, In₂O₃ and ZnO, three of them at a mean-value point, the higher cutoff and finer grids changed none by over 4%. In narrower gaps the spin reaches further, and the errors are larger: for Se⁺ in Si, in PBEsol, 512 sites on a mesh changed the nearest Si's coupling by about 20%, and a weaker one by over a factor of two. Each PAW file was tested on a few small radicals or free ions, against all-electron X2C in PySCF in the same functional, with the coupling's operator by our own code. Each isotope below has VASP's error in a for the worst test with s-like spin, and for the worst with pure p or d spin, whose a comes from polarisation alone, where there was such a test. Those errors are percentages of the all-electron HSE06 value, and a positive one lies on the side away from zero. With p or d spin, much of r²SCAN's and PBEsol's difference from HSE06 in a is this error in the core's treatment, so b and the atoms' spins compare the functionals more fairly. The field gradients weren't tested in that way. Quadrupole couplings of B, Zn, Ga, Ge and In may be somewhat off. Searching 61 defects again, with three times the random moves, found a lower state at 7 of their 183 stable charges (4%).", "definitions": "Couplings are for H = S·A·I, with the state's whole spin S, and include the sign of the isotope's magnetic moment. The isotropic part a is the contact term. The axial part b is half of the dipolar principal value of largest size, so an axial tensor has a + 2b along its axis and a − b across it. At g = 2, 28.0 MHz splits a line by 1 mT. Vzz is the electric field gradient's principal value of largest size, and η is |Vxx − Vyy|/|Vzz|. In the methods other than HSE06, b and Vzz are from the principal values whose axes lie nearest to HSE06's. An atom's spin is the net spin, in electrons, of all the space that is nearer to it than to any other atom, so a vacancy's is shared among its neighbours. The parts by angular momentum are those within its PAW sphere, which misses much of a diffuse orbital and can take in some of a neighbour's. Places are in Å from the defect's middle. They and the axes are in the Cartesian frame of the primitive cell below. A small v is a vacancy.", "structure_in_HSE06": {"in_words": "One N lies on a 2-fold site of O, with 1 Si at 1.76 Å and 1 Mg at 2.12 Å. One Mg lies 0.50 Å from a 4-fold site of Si, with 3 O at 1.84 to 1.86 Å and 1 N at 2.12 Å. Those two atoms are 2.12 Å apart.", "atoms_as_element_x_y_z_spin": ["N -0.66 -0.37 0.74 1.82", "Mg 0.66 0.37 -0.74 0.00", "Si -2.27 -0.13 1.40 0.02", "O 2.26 0.59 0.15 0.00", "O -0.41 1.86 -1.02 0.04", "O 0.32 -1.02 -1.93 0.02"]}, "spin_on_all_atoms_by_element": {"HSE06": {"Mg": 0.0, "N": 1.82, "O": 0.16, "Si": 0.03}, "DD-PBE0": {"Mg": 0.0, "N": 1.85, "O": 0.12, "Si": 0.02}, "r²SCAN": {"Mg": 0.0, "N": 1.78, "O": 0.2, "Si": 0.02}, "PBEsol": {"Mg": 0.0, "N": 1.69, "O": 0.27, "Si": 0.03}}, "isotopes": {"¹⁴N": {"I": "1", "γ/2π_MHz/T": 3.078, "Q_barn": 0.02044, "natural_abundance_percent": 99.632, "tests_on_radicals": {"with s-like spin": {"all_electron_a_in_HSE06_MHz": 127, "VASP's_error_percent": {"HSE06": 2, "r²SCAN": 13, "PBEsol": 5}}, "with pure p spin": {"all_electron_a_in_HSE06_MHz": 26.2, "VASP's_error_percent": {"HSE06": 6, "r²SCAN": 67, "PBEsol": 22}}, "VASP's_error_in_b_in_HSE06_percent": 3}}, "²⁵Mg": {"I": "5/2", "γ/2π_MHz/T": -2.608, "Q_barn": 0.199, "natural_abundance_percent": 10.0, "tests_on_radicals": {"with s-like spin": {"all_electron_a_in_HSE06_MHz": -177, "VASP's_error_percent": {"HSE06": 0, "r²SCAN": -6, "PBEsol": 0}}, "VASP's_error_in_b_in_HSE06_percent": 1}}, "²⁹Si": {"I": "1/2", "γ/2π_MHz/T": -8.465, "natural_abundance_percent": 4.6832, "tests_on_radicals": {"with s-like spin": {"all_electron_a_in_HSE06_MHz": -416, "VASP's_error_percent": {"HSE06": 1, "r²SCAN": -5, "PBEsol": 2}}, "with pure p spin": {"all_electron_a_in_HSE06_MHz": -145, "VASP's_error_percent": {"HSE06": 3, "r²SCAN": -15, "PBEsol": 8}}, "VASP's_error_in_b_in_HSE06_percent": -1}}, "¹⁷O": {"I": "5/2", "γ/2π_MHz/T": -5.774, "Q_barn": -0.0256, "natural_abundance_percent": 0.038, "tests_on_radicals": {"with s-like spin": {"all_electron_a_in_HSE06_MHz": -275, "VASP's_error_percent": {"HSE06": 3, "r²SCAN": 15, "PBEsol": 6}}, "with pure p spin": {"all_electron_a_in_HSE06_MHz": -58.8, "VASP's_error_percent": {"HSE06": 5, "r²SCAN": 69, "PBEsol": 19}}, "VASP's_error_in_b_in_HSE06_percent": 2}}}, "about_the_shells": "No symmetry was imposed on the runs. The approximate point group has those of the crystal's operations that keep the nearby atoms within 0.07 Å (0.2 Å in a flexible network, if its bonds match), and the main spins and their couplings within 15%, in HSE06 or on a mesh if one was run. Spins and tensors are averaged over it, since the supercell and its k-point often have less symmetry than the defect. Where they split like nuclei by more than that, the group found is too low. A shell is the nuclei of one element that lie about as far from the defect's middle and whose principal values match within about 5% of the largest, by symmetry or by chance. Its values are their mean, and its place, neighbours and axis are those of one of them. Only the defect's own atoms, those with the most spin and the most strongly coupled are given, and none that lies nearly as close to the defect's image in the next cell. The values are for one frozen structure, whose spin can be gathered on fewer atoms than ESR finds. A real centre that hops or tunnels between like distortions shows their average, and one on another of the host's sites may differ.", "approximate_point_group": "C1", "shells": [{"nucleus": "¹⁴N", "count": 1, "role": "the defect's own and the one with the most spin in HSE06", "place_Å": "-0.66 -0.37 0.74", "neighbours": "1 Si at 1.76 Å and 1 Mg at 2.12 Å", "spin_on_each_atom": {"HSE06": 1.815, "DD-PBE0": 1.852, "r²SCAN": 1.781, "PBEsol": 1.694}, "spin_in_its_sphere_in_HSE06": {"s": 0.035, "p": 1.158}, "isotropic_a_MHz": {"HSE06": 16.4, "DD-PBE0": 20.1, "r²SCAN": 42.0, "PBEsol": 13.0}, "core's_part_of_a_in_HSE06_MHz": -42.9, "axial_b_MHz": {"HSE06": -22.0, "DD-PBE0": -22.2, "r²SCAN": -21.7, "PBEsol": -20.1}, "principal_values_in_HSE06_MHz": [38.7, 38.0, -27.6], "axis_of_b_in_HSE06": "0.91 -0.03 -0.41", "quadrupole_coupling_eQVzz/h_MHz": {"HSE06": -5.57, "DD-PBE0": -5.64, "r²SCAN": -5.46, "PBEsol": -5.05}, "η_in_HSE06": 0.01}, {"nucleus": "²⁵Mg", "count": 1, "role": "the defect's own", "place_Å": "0.66 0.37 -0.74", "from_the_nearest_atom_with_the_most_spin_Å": 2.12, "neighbours": "3 O at 1.84 to 1.86 Å and 1 N at 2.12 Å", "spin_on_each_atom": {"HSE06": 0.003, "DD-PBE0": 0.003, "r²SCAN": -0.001, "PBEsol": 0.002}, "spin_in_its_sphere_in_HSE06": {"s": -0.001, "p": -0.001, "d": 0.001}, "isotropic_a_MHz": {"HSE06": 1.42, "DD-PBE0": 1.34, "r²SCAN": 1.77, "PBEsol": 1.66}, "axial_b_MHz": {"HSE06": -0.4, "DD-PBE0": -0.41, "r²SCAN": -0.35, "PBEsol": -0.35}, "principal_values_in_HSE06_MHz": [1.84, 1.8, 0.61], "axis_of_b_in_HSE06": "0.70 0.27 -0.66", "quadrupole_coupling_eQVzz/h_MHz": {"HSE06": 22.0, "DD-PBE0": 22.2, "r²SCAN": 21.7, "PBEsol": 20.0}, "η_in_HSE06": 0.28}, {"nucleus": "²⁹Si", "count": 1, "place_Å": "-2.27 -0.13 1.40", "from_the_nearest_atom_with_the_most_spin_Å": 1.76, "neighbours": "3 O at 1.60 Å and 1 N at 1.76 Å", "spin_on_each_atom": {"HSE06": 0.022, "DD-PBE0": 0.02, "r²SCAN": 0.015, "PBEsol": 0.024}, "spin_in_its_sphere_in_HSE06": {"s": -0.007, "p": -0.01, "d": 0.013}, "isotropic_a_MHz": {"HSE06": 32.8, "DD-PBE0": 35.4, "r²SCAN": 36.6, "PBEsol": 33.0}, "axial_b_MHz": {"HSE06": -0.72, "DD-PBE0": -0.7, "r²SCAN": -0.68, "PBEsol": -0.69}, "principal_values_in_HSE06_MHz": [33.8, 33.3, 31.4], "axis_of_b_in_HSE06": "0.63 0.51 -0.58"}, {"nucleus": "¹⁷O", "count": 1, "place_Å": "-0.41 1.86 -1.02", "from_the_nearest_atom_with_the_most_spin_Å": 2.85, "neighbours": "1 Si at 1.56 Å and 1 Mg at 1.86 Å", "spin_on_each_atom": {"HSE06": 0.038, "DD-PBE0": 0.027, "r²SCAN": 0.054, "PBEsol": 0.079}, "spin_in_its_sphere_in_HSE06": {"s": 0.002, "p": 0.033}, "isotropic_a_MHz": {"HSE06": -7.99, "DD-PBE0": -7.68, "r²SCAN": -10.1, "PBEsol": -8.01}, "core's_part_of_a_in_HSE06_MHz": 2.64, "axial_b_MHz": {"HSE06": -3.38, "DD-PBE0": -2.53, "r²SCAN": -4.52, "PBEsol": -6.05}, "principal_values_in_HSE06_MHz": [-14.7, -4.77, -4.45], "axis_of_b_in_HSE06": "0.36 0.73 -0.58", "quadrupole_coupling_eQVzz/h_MHz": {"HSE06": -2.48, "DD-PBE0": -2.59, "r²SCAN": -2.22, "PBEsol": -2.12}, "η_in_HSE06": 0.14}, {"nucleus": "¹⁷O", "count": 1, "place_Å": "-3.20 0.36 0.19", "from_the_nearest_atom_with_the_most_spin_Å": 2.7, "neighbours": "2 Si at 1.60 to 1.61 Å", "spin_on_each_atom": {"HSE06": 0.022, "DD-PBE0": 0.019, "r²SCAN": 0.025, "PBEsol": 0.029}, "spin_in_its_sphere_in_HSE06": {"s": 0.002, "p": 0.018}, "isotropic_a_MHz": {"HSE06": -5.88, "DD-PBE0": -6.08, "r²SCAN": -6.35, "PBEsol": -4.92}, "core's_part_of_a_in_HSE06_MHz": 1.45, "axial_b_MHz": {"HSE06": -1.81, "DD-PBE0": -1.64, "r²SCAN": -2.06, "PBEsol": -2.11}, "principal_values_in_HSE06_MHz": [-9.49, -4.42, -3.72], "axis_of_b_in_HSE06": "0.92 -0.31 -0.23", "quadrupole_coupling_eQVzz/h_MHz": {"HSE06": -5.25, "DD-PBE0": -5.38, "r²SCAN": -4.97, "PBEsol": -4.88}, "η_in_HSE06": 0.13}, {"nucleus": "¹⁷O", "count": 1, "place_Å": "0.32 -1.02 -1.93", "from_the_nearest_atom_with_the_most_spin_Å": 2.91, "neighbours": "1 Si at 1.56 Å and 1 Mg at 1.86 Å", "spin_on_each_atom": {"HSE06": 0.017, "DD-PBE0": 0.012, "r²SCAN": 0.026, "PBEsol": 0.042}, "spin_in_its_sphere_in_HSE06": {"s": 0.001, "p": 0.015}, "isotropic_a_MHz": {"HSE06": -3.61, "DD-PBE0": -3.27, "r²SCAN": -4.77, "PBEsol": -4.06}, "core's_part_of_a_in_HSE06_MHz": 1.17, "axial_b_MHz": {"HSE06": -1.67, "DD-PBE0": -1.25, "r²SCAN": -2.4, "PBEsol": -3.38}, "principal_values_in_HSE06_MHz": [-6.96, -2.04, -1.83], "axis_of_b_in_HSE06": "-0.50 -0.07 0.86", "quadrupole_coupling_eQVzz/h_MHz": {"HSE06": -2.49, "DD-PBE0": -2.58, "r²SCAN": -2.22, "PBEsol": -2.14}, "η_in_HSE06": 0.21}, {"nucleus": "¹⁷O", "count": 1, "place_Å": "-2.13 1.00 2.53", "from_the_nearest_atom_with_the_most_spin_Å": 2.69, "neighbours": "2 Si at 1.60 to 1.62 Å", "spin_on_each_atom": {"HSE06": 0.033, "DD-PBE0": 0.028, "r²SCAN": 0.038, "PBEsol": 0.044}, "spin_in_its_sphere_in_HSE06": {"s": 0.001, "p": 0.029}, "isotropic_a_MHz": {"HSE06": -1.23, "DD-PBE0": -1.78, "r²SCAN": -1.86, "PBEsol": -0.15}, "core's_part_of_a_in_HSE06_MHz": 2.5, "axial_b_MHz": {"HSE06": -2.8, "DD-PBE0": -2.49, "r²SCAN": -3.22, "PBEsol": -3.35}, "principal_values_in_HSE06_MHz": [-6.83, 2.14, 0.99], "axis_of_b_in_HSE06": "0.76 -0.35 -0.54", "quadrupole_coupling_eQVzz/h_MHz": {"HSE06": -5.19, "DD-PBE0": -5.31, "r²SCAN": -4.9, "PBEsol": -4.85}, "η_in_HSE06": 0.32}, {"nucleus": "¹⁷O", "count": 1, "place_Å": "-2.76 -1.52 2.01", "from_the_nearest_atom_with_the_most_spin_Å": 2.71, "neighbours": "2 Si at 1.60 to 1.62 Å", "spin_on_each_atom": {"HSE06": 0.015, "DD-PBE0": 0.013, "r²SCAN": 0.018, "PBEsol": 0.021}, "spin_in_its_sphere_in_HSE06": {"s": 0.001, "p": 0.012}, "isotropic_a_MHz": {"HSE06": -4.03, "DD-PBE0": -3.77, "r²SCAN": -4.62, "PBEsol": -3.99}, "core's_part_of_a_in_HSE06_MHz": 0.95, "axial_b_MHz": {"HSE06": -1.18, "DD-PBE0": -1.06, "r²SCAN": -1.37, "PBEsol": -1.42}, "principal_values_in_HSE06_MHz": [-6.39, -3.14, -2.56], "axis_of_b_in_HSE06": "0.94 0.01 -0.34", "quadrupole_coupling_eQVzz/h_MHz": {"HSE06": -5.16, "DD-PBE0": -5.27, "r²SCAN": -4.88, "PBEsol": -4.82}, "η_in_HSE06": 0.27}], "zero_field_splitting": {"about": "It's for H = D(Sz² − S(S+1)/3) + E(Sx² − Sy²), and has only the electrons' magnetic dipole interaction, in one spin-polarised determinant. That leaves out spin–orbit coupling, which matters beside heavier atoms, or where two spins share one atom or a diatomic. It isn't corrected for spin contamination, which can change it by tens of per cent. A D or an E under about 150 MHz can be wholly the supercell's, and where E is near D/3, D's sign means little. Unless symmetry makes it zero, a small E beside a large D is rough, and is given only as a bound. It missed its check against 8 measured centres in diamond, SiC and h-BN: HSE06's median error in D's size was 42%, with 6 too large, and PBEsol's was 23%.", "D_MHz": {"HSE06": 49586, "DD-PBE0": 51623, "r²SCAN": 50004, "PBEsol": 41822}, "size_of_E_MHz": {"HSE06": "under 390", "DD-PBE0": "under 410", "r²SCAN": "under 370", "PBEsol": "under 350"}, "axis_in_HSE06": "0.91 -0.03 -0.41"}, "agreement_between_methods": {"about": "Each is against HSE06. The overlap is 1 − Σ|s − s′|/Σ(|s| + |s′|) over all atoms, and is 1 where their spins are the same. The counts and the mean are over the shells above that have a principal value of 5 MHz or more in HSE06, and the mean is of the changes' sizes, in the principal value whose axis lies nearest to that of HSE06's largest.", "DD-PBE0": {"overlap_of_the_atoms'_spins": 0.98, "shells_with_the_same_sign_of_a": "7 of 7", "same_strongest_shell": true, "mean_change_in_the_largest_principal_value_percent": 8}, "r²SCAN": {"overlap_of_the_atoms'_spins": 0.98, "shells_with_the_same_sign_of_a": "7 of 7", "same_strongest_shell": true, "mean_change_in_the_largest_principal_value_percent": 27}, "PBEsol": {"overlap_of_the_atoms'_spins": 0.94, "shells_with_the_same_sign_of_a": "7 of 7", "same_strongest_shell": false, "mean_change_in_the_largest_principal_value_percent": 17}}, "host_crystal": {"space_group": "P3_221", "primitive_cell_Å": ["4.9192 0.0000 0.0000", "-2.4596 4.2602 0.0000", "0.0000 0.0000 5.4160"], "supercell_matrix": [[-2, 1, 0], [-2, -3, 0], [2, 1, 2]], "nearest_image_Å": 13}, "run_times": ["a rough start in PBEsol or PBEsol+U, an HSE06 relaxation, and the couplings in HSE06 and then in the three other methods, in VASP (144 atoms): 6,257 s on 16 vCPUs (Intel Xeon)."]}